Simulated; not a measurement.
{"formula": "HoPt2", "space_group": "Fd-3m", "property": "surface energy and work function", "of": {"face": "(1 1 1)", "termination": "half a plane of Pt, with Ho at 0.55 Å beneath it as cut"}, "method": {"name": "r²SCAN on a slab", "program": "our DFT code", "known_error": "In our r²SCAN tests, work functions were 0.2 eV too low on average and up to 0.7 (37 faces of 16 crystals), and five elements' mean surface energies within 21% of measurement; compounds' are untested."}, "notes": ["The surface stress is rough: in our test on one face of a metal, it went from 0.8 to 1.9 N/m with the mesh and the thickness.", "The cut leaves half of one plane on each side, and a face that ends in a whole plane can have very different values.", "The cut breaks 35.9 Ho–Pt (3.16 Å), 12.0 Ho–Ho (3.30 Å) and 12.0 Pt–Pt (2.69 Å) bonds per nm², for the two new faces together.", "The slab is bare and stoichiometric. A learned potential (PET-OMat) chose its cut and starting positions, from which r²SCAN relaxed it. A reconstruction may have been missed, and no other thickness was tried.", "The values leave out spin–orbit coupling.", "The remaining notes are on the crystal's structure and ground state.", "A real form can lie above another if it is made at high pressure or temperature. DFT can also misrank two forms, as r²SCAN puts rutile above anatase, and hcp Co above bcc.", "Ho is calculated as trivalent, with its 4f electrons held in the core, so their moment and levels are left out. Its PAW file is pslibrary's, regenerated with an added f projector that was set by agreement with VASP.", "The ground state's values with spin–orbit coupling are our DFT code's without it, plus the changes that VASP finds in r²SCAN, since our DFT code can't add it with our PAW files that hold 4f electrons in the core."], "values": {"surface_energy_J_per_m2": 1.77, "work_function_eV": 3.56, "tensile_surface_stress_averaged_over_directions_N_per_m": 1.6, "outer_atoms_move_out_from_slab_middle_A": {"Pt": -0.06}}, "structure": {"origin_choice": 2, "cell": {"a": 7.614}, "sites": [["Ho", "8a", 0.125, 0.125, 0.125], ["Pt", "16d", 0.5, 0.5, 0.5]], "relaxed_in": "r²SCAN", "starting_structure": "a measured one from the Crystallography Open Database", "slab": {"atoms": 48, "thickness_A": 17.6, "surface_cell": {"a": 5.38, "b": 9.32, "gamma": 90.0}}}, "ground_state": {"method": "r²SCAN", "program": "our DFT code", "energy_above_hull_meV_per_atom": 61, "magnetic_order_without_4f_moments": "none"}, "notes_on_the_results": {"notes": ["Another cut of this face gives 1.76 J/m², as the mean of its two sides.", "Another cut of this face gives 1.66 J/m², as the mean of its two sides.", "The remaining notes are on the crystal's structure and ground state.", "The crystal lies 61 meV per atom above another structure of this formula, one built by analogy in space group Cmcm."]}, "run_times": {"this_property": ["The learned potential PET-OMat, first guess at the structure, which DFT may not use (6 atoms): 6 s on 4 vCPUs (AMD EPYC).", "The learned potential PET-OMat, screening and relaxations of candidate slabs, 3 runs (at most 112 atoms): from 64 s (1 face) to 4.8 min (7 faces) on 16 vCPUs, summing to 7.8 min.", "Our DFT code, r²SCAN relaxation in a fixed cell, 6 runs (cell with vacuum): from 32 s (24 atoms, 49 k-points, 5 steps) to 4.9 min (48 atoms, 28 k-points, 9 steps) on 16 vCPUs (Intel Xeon), summing to 11 min.", "Our DFT code, r²SCAN single point, 8 runs: from 33 s (12 atoms, 1,152 k-points) to 4.7 min (48 atoms, 66 k-points, cell with vacuum) on 16 vCPUs (Intel Xeon), summing to 14 min.", "Our DFT code, r²SCAN single point, 2 runs (6 atoms): 62 s (1,815 k-points) and 3.7 min (2,200 k-points) on 4 vCPUs (Intel Xeon).", "Together these used 9.1 vCPU-hours.", "These runs were for 6 cuts of its faces together."]}}